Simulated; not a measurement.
{"material": "Ru on AlGaSb₂(110)", "family": "semiconductors under one contact", "design": {"semiconductor": "AlGaSb2", "face": "(110)", "contact": "Ru"}, "name": "Ru on AlGaSb₂(110)", "semiconductor": "AlGaSb2", "semiconductor_face": "(110)", "contact": "Ru", "contact_structure": "hcp", "contact_space_group": "P6_3/mmc", "spin": "none, so any magnetic order is left out", "terminating_element": null, "segregated_element": null, "method": "Periodic cells of alternating semiconductor and contact, each with two interfaces and its own orientation of the contact, which takes the strain. The learned potential PET-MAD chose each cell's endings and arrangement. Our DFT code then relaxed all but the semiconductor's middle in r²SCAN (PAW, 480 eV). A barrier joins r²SCAN's Fermi level to the bulk's HSE06 band edges through the electrostatic potential in that middle, with spin–orbit coupling in the valence edge. It and the interface energy are means of the cell's two interfaces. The interface energy is against the bulk semiconductor and the strained contact, whose strain energy is the learned potential's, at the chemical potentials given, which are in the middle of any range that is left free, and against the pure element for any added atoms. That with no reservoir has each cell at the potentials that favour it least, of those that the two crystals allow with the difference between the two mixed elements held as given. A relaxation has settled once its forces are under 0.12 eV/Å and the next step promises under 0.03 eV, or once they are under 0.35 eV/Å and two steps have gained under 0.03 eV.", "check_against_measurements": {"summary": "The calculated electron barriers were compared with 84 published values, for cleanly laid metals and a few silicides on 16 semiconductors, and their difference between two semiconductors under one contact was 0.42 eV off (root mean square), or 0.38 eV without two partly finished cases. Diamond, SiC, GaN and ZnO were then set aside, as their barriers had been 0.6 to 1.2 eV off in separate checks of changing the contact, and on the other eleven it was 0.30 eV off, against 0.58 eV for predicting none, with barriers that were 0.16 eV too low on average, and nearly 0.4 eV on ZnS, ZnTe and CdTe. The difference between two contacts on one III–V crystal was worse than predicting none, and so was that between two nitrides or other such compounds on Si or Ge. On Ge, counting a later comparison, six of the seven contacts that were calculated under 0.35 eV measure 0.49 to 0.60. The ordered alloys, InAs, GaSb, AlSb, AlP, BP, BAs, BeTe, CdSe, the polar faces of CdS, compound contacts on any of these but Si and Ge, hole barriers, interface energies and the effect of changing the face are unchecked.", "properties": {"electron barrier": {"bar": "missed, with an error in a change of 0.42 eV, against a bar of 0.40 and 1.50 for predicting no change, once two partly finished cases are counted", "least_change_taken_as_resolved": "0.45 eV"}}, "failed": {"a barrier's change between two contacts on one III–V crystal": "an error in a change of 0.22 eV, against a bar of 0.40 and 0.17 for predicting no change", "a barrier's change between two nitrides or other such compounds on Si or Ge": "an error in a change of 0.36 eV, against a bar of 0.40 and 0.26 for predicting no change"}}, "notes": ["every interface is clean and at 0 K; the search lets the outer 3 to 4 Å of each crystal mix, which for a reactive metal can take up most or all of the contact, as that may be only 11 Å thick", "the search is short and can miss the lowest arrangement, and the barriers have no image lowering or band bending", "the k-mesh is shifted to leave out the zone's centre, so states at a band's very edge aren't sampled; a negative barrier means that the Fermi level lies in the band, and its size is rough", "VASP supplied the band edges' small steps from the k-mesh to the true extrema, and the spin–orbit shift", "the two mixed elements' chemical potentials differ as the energies of formation of AlSb and GaSb do, or as nearly as the contact allows", "AlGaSb₂ is an ordered crystal, which stands for the alloy with equal parts", "a parent compound's calculated gap is 0.2 to 0.4 eV too narrow, so this crystal's is probably narrower than the real alloy's"], "electron_barrier_eV": 0.4, "hole_barrier_eV": 0.45, "hse06_band_gap_eV": 0.85, "interface_energy_J_per_m2": 0.95, "interface_energy_with_no_reservoir_J_per_m2": 1.02, "values_are": "means over the cells", "cells_without_a_result": 0, "barrier_standard_error_eV": 0.16, "barrier_standard_error_is": "from the difference between a cell's two interfaces", "chemical_potentials_against_the_elements_eV": {"Al": -0.3, "Ga": -0.23, "Sb": -0.23, "Ru": 0.0}, "cells": [{"contact_face": "(10-11)", "contact_strains_percent": [6.3, -4.1], "area_angstrom2": 53.6, "formula": "Al13Ga14Ru51Sb23", "electron_barrier_eV": 0.51, "hole_barrier_eV": 0.34, "interface_energy_J_per_m2": 0.91, "rough_electron_barriers_at_the_semiconductors_upper_and_lower_faces_from_the_field_in_its_middle_eV": [0.19, 0.82], "depth_of_the_deepest_atom_whose_bonding_differs_from_the_bulks_angstrom": 4.4, "k_mesh": [4, 4, 1], "largest_force_eV_per_angstrom": 0.027, "relaxation_settled": true, "thickest_mixed_layer_angstrom": 0.6, "contact_atoms": 51, "contact_atoms_over_3.6_angstrom_from_the_semiconductors": 28, "structure_from_the_learned_potential": {"lattice_angstrom": [[0.0, 6.152, 0.0], [-8.716, 0.0, 0.0], [-1.87, -2.546, 38.287]], "species": ["Ru", "Ru", "Ru", "Ru", "Ru", "Ru", "Ru", "Ru", "Al", "Ru", "Ru", "Ru", "Ga", "Ga", "Ru", "Sb", "Al", "Ga", "Sb", "Sb", "Sb", "Ga", "Ga", "Sb", "Sb", "Al", "Sb", "Al", "Ga", "Sb", "Ga", "Sb", "Sb", "Al", "Sb", "Al", "Ga", "Sb", "Ga", "Sb", "Sb", "Al", "Sb", "Al", "Ga", "Sb", "Ga", "Sb", "Sb", "Al", "Al", "Sb", "Ga", "Sb", "Sb", "Ga", "Sb", "Sb", "Al", "Ga", "Al", "Ru", "Ru", "Ru", "Ru", "Al", "Ru", "Ru", "Ru", "Ru", "Ru", "Ru", "Ru", "Ru", "Ru", "Ru", "Ru", "Ru", "Ru", "Ru", "Ru", "Ru", "Ru", "Ru", "Ru", "Ru", "Ru", "Ru", "Ru", "Ru", "Ru", "Ru", "Ru", "Ru", "Ru", "Ru", "Ru", "Ru", "Ru", "Ru", "Ru"], "cartesian_positions_angstrom": [[-1.158, 3.417, -14.229], [-3.343, 4.987, -14.169], [-5.548, 0.281, -14.141], [-7.738, 1.854, -14.135], [-5.08, 2.851, -13.874], [-7.247, 4.428, -13.833], [-2.886, 1.367, -13.838], [-0.758, 6.022, -13.787], [-2.984, 3.376, -12.278], [-7.411, 0.109, -12.037], [-5.194, 4.726, -12.033], [-0.846, 1.869, -12.026], [-4.701, 1.061, -11.841], [-0.56, 4.372, -11.838], [-2.57, 5.94, -11.66], [-6.989, 2.668, -11.568], [-2.545, 1.906, -10.108], [-0.533, 0.19, -10.105], [-6.702, 5.01, -9.74], [-3.665, 4.539, -9.728], [-6.483, 1.75, -7.799], [-8.612, 0.114, -7.58], [-4.431, 0.072, -7.503], [-2.187, 1.48, -7.506], [-4.358, 4.62, -5.448], [-6.537, 3.076, -5.448], [0.0, 4.62, -5.448], [-2.179, 3.076, -5.448], [-4.358, 0.0, -3.269], [-6.537, 1.532, -3.269], [0.0, 0.0, -3.269], [-2.179, 1.532, -3.269], [-4.358, 4.62, -1.09], [-6.537, 3.076, -1.09], [0.0, 4.62, -1.09], [-2.179, 3.076, -1.09], [-4.358, 0.0, 1.09], [-6.537, 1.532, 1.09], [0.0, 0.0, 1.09], [-2.179, 1.532, 1.09], [-4.358, 4.62, 3.269], [-6.537, 3.076, 3.269], [0.0, 4.62, 3.269], [-2.179, 3.076, 3.269], [-4.358, 0.0, 5.448], [-6.537, 1.532, 5.448], [0.0, 0.0, 5.448], [-2.179, 1.532, 5.448], [-8.698, 4.526, 7.54], [-2.205, 3.093, 7.611], [-6.502, 3.049, 7.633], [-4.371, 4.653, 7.68], [-0.035, 6.07, 9.633], [-2.131, 1.534, 9.784], [-6.65, 1.545, 9.858], [-4.341, 0.035, 9.893], [-3.803, 4.336, 11.936], [-0.159, 4.683, 12.013], [-1.118, 2.053, 12.21], [-4.893, 0.898, 12.375], [-6.903, 2.644, 12.373], [-4.83, 2.946, 13.851], [-0.468, 0.161, 13.94], [-6.967, 4.634, 13.946], [-2.168, 4.016, 14.0], [-2.716, 1.461, 14.115], [-4.41, 5.558, 14.276], [-6.598, 0.962, 14.3], [-8.625, 2.601, 14.333], [-6.558, 2.979, 15.933], [-0.072, 4.535, 15.927], [-2.224, 5.958, 15.941], [-4.494, 1.384, 16.014], [-3.946, 3.933, 16.227], [-8.316, 0.933, 16.295], [-1.766, 2.467, 16.293], [-6.158, 5.5, 16.323], [-1.907, 4.357, 18.01], [-4.068, 5.867, 17.983], [-6.243, 1.278, 18.025], [-8.434, 2.822, 18.01], [-3.636, 2.286, 18.326], [-5.812, 3.831, 18.326], [-7.996, 5.372, 18.34], [-1.461, 0.758, 18.313], [-3.734, 4.208, 20.041], [-5.917, 5.743, 20.054], [-8.101, 1.132, 20.042], [-1.548, 2.67, 20.043], [-5.474, 2.153, 20.376], [-7.654, 3.687, 20.37], [-1.125, 5.223, 20.371], [-3.296, 0.612, 20.357], [-5.597, 4.065, 22.093], [-7.775, 5.589, 22.08], [-1.236, 0.976, 22.092], [-3.404, 2.531, 22.087], [-7.328, 1.991, 22.43], [-0.78, 3.538, 22.434], [-2.97, 5.071, 22.412], [-5.15, 0.483, 22.428]]}, "structure_relaxed_in_r2scan": {"lattice_angstrom": [[0.0, 6.152, 0.0], [-8.716, 0.0, 0.0], [-1.926, -2.534, 38.281]], "species": ["Ru", "Ru", "Ru", "Ru", "Ru", "Ru", "Ru", "Ru", "Al", "Ru", "Ru", "Ru", "Ga", "Ga", "Ru", "Sb", "Al", "Ga", "Sb", "Sb", "Sb", "Ga", "Ga", "Sb", "Sb", "Al", "Sb", "Al", "Ga", "Sb", "Ga", "Sb", "Sb", "Al", "Sb", "Al", "Ga", "Sb", "Ga", "Sb", "Sb", "Al", "Sb", "Al", "Ga", "Sb", "Ga", "Sb", "Sb", "Al", "Al", "Sb", "Ga", "Sb", "Sb", "Ga", "Sb", "Sb", "Al", "Ga", "Al", "Ru", "Ru", "Ru", "Ru", "Al", "Ru", "Ru", "Ru", "Ru", "Ru", "Ru", "Ru", "Ru", "Ru", "Ru", "Ru", "Ru", "Ru", "Ru", "Ru", "Ru", "Ru", "Ru", "Ru", "Ru", "Ru", "Ru", "Ru", "Ru", "Ru", "Ru", "Ru", "Ru", "Ru", "Ru", "Ru", "Ru", "Ru", "Ru", "Ru"], "cartesian_positions_angstrom": [[-1.116, 3.374, -14.219], [-3.301, 4.951, -14.154], [-5.52, 0.224, -14.145], [-7.71, 1.814, -14.144], [-5.023, 2.8, -13.892], [-7.196, 4.402, -13.812], [-2.859, 1.324, -13.831], [-0.724, 5.993, -13.803], [-2.931, 3.357, -12.256], [-7.333, 0.134, -12.048], [-5.128, 4.689, -12.056], [-0.823, 1.848, -12.035], [-4.672, 1.029, -11.853], [-0.48, 4.376, -11.862], [-2.524, 5.907, -11.678], [-6.961, 2.688, -11.577], [-2.498, 1.866, -10.115], [-0.459, 0.152, -10.128], [-6.635, 5.108, -9.763], [-3.59, 4.486, -9.734], [-6.495, 1.772, -7.813], [-8.625, 0.117, -7.598], [-4.442, 0.078, -7.513], [-2.189, 1.478, -7.508], [-4.358, 4.62, -5.448], [-6.537, 3.076, -5.448], [0.0, 4.62, -5.448], [-2.179, 3.076, -5.448], [-4.358, 0.0, -3.269], [-6.537, 1.532, -3.269], [0.0, 0.0, -3.269], [-2.179, 1.532, -3.269], [-4.358, 4.62, -1.09], [-6.537, 3.076, -1.09], [0.0, 4.62, -1.09], [-2.179, 3.076, -1.09], [-4.358, 0.0, 1.09], [-6.537, 1.532, 1.09], [0.0, 0.0, 1.09], [-2.179, 1.532, 1.09], [-4.358, 4.62, 3.269], [-6.537, 3.076, 3.269], [0.0, 4.62, 3.269], [-2.179, 3.076, 3.269], [-4.358, 0.0, 5.448], [-6.537, 1.532, 5.448], [0.0, 0.0, 5.448], [-2.179, 1.532, 5.448], [-8.728, 4.548, 7.52], [-2.221, 3.103, 7.618], [-6.535, 3.086, 7.607], [-4.394, 4.69, 7.72], [-0.071, 6.046, 9.632], [-2.154, 1.542, 9.788], [-6.746, 1.6, 9.812], [-4.43, 0.123, 9.926], [-3.66, 4.308, 11.968], [-0.154, 4.619, 12.052], [-0.867, 1.744, 12.132], [-4.829, 0.827, 12.363], [-6.81, 2.642, 12.364], [-4.769, 2.927, 13.869], [-0.466, 0.102, 14.004], [-6.924, 4.632, 13.973], [-2.132, 4.07, 14.179], [-2.667, 1.448, 14.082], [-4.355, 5.544, 14.289], [-6.536, 0.949, 14.292], [-8.599, 2.586, 14.27], [-6.577, 2.955, 15.949], [-0.071, 4.504, 15.9], [-2.231, 5.94, 15.977], [-4.471, 1.377, 16.024], [-3.932, 3.905, 16.243], [-8.257, 0.923, 16.278], [-1.752, 2.431, 16.302], [-6.098, 5.492, 16.315], [-1.885, 4.342, 18.034], [-4.063, 5.84, 17.998], [-6.24, 1.244, 18.02], [-8.417, 2.792, 18.028], [-3.616, 2.273, 18.325], [-5.823, 3.801, 18.338], [-8.024, 5.326, 18.339], [-1.453, 0.722, 18.332], [-3.742, 4.186, 20.041], [-5.912, 5.721, 20.061], [-8.094, 1.116, 20.054], [-1.559, 2.633, 20.046], [-5.478, 2.114, 20.37], [-7.618, 3.687, 20.383], [-1.113, 5.198, 20.365], [-3.297, 0.6, 20.356], [-5.594, 4.046, 22.101], [-7.775, 5.563, 22.097], [-1.235, 0.964, 22.114], [-3.394, 2.534, 22.105], [-7.332, 1.954, 22.431], [-0.799, 3.506, 22.415], [-2.981, 5.049, 22.412], [-5.149, 0.474, 22.422]]}}, {"contact_face": "(0001)", "contact_strains_percent": [5.8, 0.1], "area_angstrom2": 107.2, "formula": "Al27Ga24Ru124Sb51", "electron_barrier_eV": 0.29, "hole_barrier_eV": 0.56, "interface_energy_J_per_m2": 0.98, "k_mesh": [4, 2, 1], "largest_force_eV_per_angstrom": 0.098, "relaxation_settled": true, "thickest_mixed_layer_angstrom": 0.4, "contact_atoms": 124, "contact_atoms_over_3.6_angstrom_from_the_semiconductors": 85, "structure_from_the_learned_potential": {"lattice_angstrom": [[4.358, 6.152, 0.0], [-13.075, 6.152, 0.0], [-2.674, 3.769, 43.203]], "species": ["Ru", "Ru", "Ru", "Ru", "Ru", "Ru", "Ru", "Ru", "Ru", "Ru", "Ru", "Ru", "Ru", "Ru", "Ru", "Ru", "Ru", "Ru", "Ru", "Ru", "Ru", "Ru", "Ru", "Ru", "Ru", "Ru", "Ru", "Ru", "Al", "Ru", "Ru", "Ru", "Al", "Al", "Al", "Al", "Al", "Sb", "Sb", "Sb", "Sb", "Sb", "Ga", "Sb", "Sb", "Ga", "Ga", "Sb", "Ga", "Al", "Sb", "Sb", "Al", "Al", "Sb", "Sb", "Al", "Sb", "Ga", "Ga", "Sb", "Sb", "Sb", "Ga", "Ga", "Sb", "Al", "Sb", "Al", "Sb", "Al", "Sb", "Al", "Ga", "Sb", "Ga", "Sb", "Ga", "Sb", "Ga", "Sb", "Sb", "Al", "Sb", "Al", "Sb", "Al", "Sb", "Al", "Ga", "Sb", "Ga", "Sb", "Ga", "Sb", "Ga", "Sb", "Sb", "Al", "Sb", "Al", "Sb", "Al", "Sb", "Al", "Ga", "Sb", "Ga", "Sb", "Ga", "Sb", "Ga", "Sb", "Al", "Sb", "Sb", "Sb", "Al", "Al", "Al", "Sb", "Sb", "Ga", "Ga", "Sb", "Ga", "Sb", "Sb", "Ga", "Al", "Ru", "Sb", "Sb", "Sb", "Ru", "Ru", "Ru", "Ru", "Ru", "Ru", "Ru", "Ru", "Ru", "Ru", "Ru", "Ru", "Ru", "Ru", "Ru", "Ru", "Ru", "Ru", "Ru", "Ru", "Ru", "Ru", "Ru", "Ru", "Ru", "Ru", "Ru", "Ru", "Ru", "Ru", "Ru", "Ru", "Ru", "Ru", "Ru", "Ru", "Ru", "Ru", "Ru", "Ru", "Ru", "Ru", "Ru", "Ru", "Ru", "Ru", "Ru", "Ru", "Ru", "Ru", "Ru", "Ru", "Ru", "Ru", "Ru", "Ru", "Ru", "Ru", "Ru", "Ru", "Ru", "Ru", "Ru", "Ru", "Ru", "Ru", "Ru", "Ru", "Ru", "Ru", "Ru", "Ru", "Ru", "Ru", "Ru", "Ru", "Ru", "Ru", "Ru", "Ru", "Ru", "Ru", "Ru", "Ru", "Ru", "Ru", "Ru", "Ru", "Ru", "Ru", "Ru", "Ru"], "cartesian_positions_angstrom": [[0.263, 3.963, -18.502], [1.091, 6.674, -18.485], [-6.313, 6.983, -18.458], [-5.456, 9.744, -18.448], [-0.841, 8.542, -18.449], [-1.67, 5.87, -18.472], [-2.484, 3.198, -18.443], [-3.548, 7.818, -18.444], [2.995, 4.734, -18.427], [-10.919, 8.145, -18.422], [-4.364, 5.089, -18.424], [-0.587, 1.254, -18.414], [-8.2, 8.948, -18.417], [-8.992, 6.233, -18.402], [-7.421, 11.636, -18.382], [-7.1, 4.328, -18.382], [-6.571, 8.541, -16.445], [-0.108, 5.533, -16.469], [-4.733, 6.717, -16.412], [1.762, 3.595, -16.401], [-0.87, 2.93, -16.391], [-2.046, 7.394, -16.386], [-10.175, 5.112, -16.337], [-9.318, 7.779, -16.337], [-3.923, 9.325, -16.333], [2.557, 6.317, -16.322], [-7.457, 5.895, -16.308], [-5.518, 3.899, -16.3], [-3.628, 2.055, -16.3], [-2.774, 4.779, -16.279], [-8.564, 10.439, -16.227], [-12.132, 7.061, -16.215], [-7.982, 8.633, -14.426], [-10.852, 8.128, -14.422], [-0.847, 1.501, -14.43], [-2.286, 8.946, -14.399], [-7.432, 11.561, -14.338], [-4.48, 5.162, -14.303], [-1.019, 4.568, -14.243], [2.708, 4.762, -14.208], [-8.723, 4.797, -14.168], [-6.671, 7.867, -12.094], [-0.029, 6.109, -12.08], [-2.092, 1.439, -12.026], [-2.149, 7.788, -12.013], [-8.591, 12.1, -12.004], [-4.426, 6.382, -11.94], [-10.864, 7.652, -11.807], [-8.679, 6.151, -11.789], [-2.17, 3.078, -9.902], [-4.346, 4.67, -9.872], [-0.017, 4.633, -9.844], [-6.575, 9.217, -9.792], [-6.493, 3.099, -9.787], [-8.709, 10.762, -9.735], [-8.71, 4.54, -9.72], [2.176, 3.141, -9.74], [-2.198, 1.581, -7.67], [-4.336, 6.145, -7.634], [0.008, 6.153, -7.631], [-6.524, 7.668, -7.63], [-2.158, 7.69, -7.632], [-10.895, 7.694, -7.616], [-8.715, 6.157, -7.604], [-0.02, 0.047, -7.6], [-8.716, 4.62, -5.448], [-6.537, 9.228, -5.448], [-4.358, 4.62, -5.448], [-6.537, 3.076, -5.448], [-8.716, 10.772, -5.448], [2.179, 3.076, -5.448], [0.0, 4.62, -5.448], [-2.179, 3.076, -5.448], [-8.716, 6.152, -3.269], [-6.537, 7.684, -3.269], [-4.358, 6.152, -3.269], [-2.179, 7.684, -3.269], [4.358, 6.152, -3.269], [-10.896, 7.684, -3.269], [0.0, 6.152, -3.269], [-2.179, 1.532, -3.269], [-8.716, 4.62, -1.09], [-6.537, 9.228, -1.09], [-4.358, 4.62, -1.09], [-6.537, 3.076, -1.09], [-8.716, 10.772, -1.09], [2.179, 3.076, -1.09], [0.0, 4.62, -1.09], [-2.179, 3.076, -1.09], [-8.716, 6.152, 1.09], [-6.537, 7.684, 1.09], [-4.358, 6.152, 1.09], [-2.179, 7.684, 1.09], [4.358, 6.152, 1.09], [-10.896, 7.684, 1.09], [0.0, 6.152, 1.09], [-2.179, 1.532, 1.09], [-8.716, 4.62, 3.269], [-6.537, 9.228, 3.269], [-4.358, 4.62, 3.269], [-6.537, 3.076, 3.269], [-8.716, 10.772, 3.269], [2.179, 3.076, 3.269], [0.0, 4.62, 3.269], [-2.179, 3.076, 3.269], [-8.716, 6.152, 5.448], [-6.537, 7.684, 5.448], [-4.358, 6.152, 5.448], [-2.179, 7.684, 5.448], [4.358, 6.152, 5.448], [-10.896, 7.684, 5.448], [0.0, 6.152, 5.448], [-2.179, 1.532, 5.448], [-2.191, 3.26, 7.487], [-4.475, 4.623, 7.511], [-8.701, 4.448, 7.596], [0.14, 4.587, 7.599], [-10.831, 9.17, 7.619], [-6.604, 9.201, 7.652], [-2.141, 9.067, 7.702], [-8.762, 10.846, 7.743], [-10.915, 7.52, 9.795], [-0.518, 0.237, 9.838], [-8.928, 5.723, 9.888], [-6.776, 7.584, 9.894], [0.62, 5.807, 9.935], [-2.236, 6.219, 9.962], [-2.654, 2.328, 9.956], [-4.996, 5.388, 10.055], [-5.725, 2.73, 10.173], [2.216, 6.566, 11.823], [-4.324, 9.629, 11.969], [-8.737, 10.79, 11.99], [1.175, 3.79, 12.05], [0.598, 1.194, 12.014], [-10.444, 5.53, 12.035], [-0.642, 5.812, 12.101], [-5.92, 4.302, 12.114], [-5.206, 6.902, 12.118], [-7.828, 6.317, 12.134], [-9.795, 8.157, 12.135], [-3.272, 5.033, 12.144], [-2.437, 7.704, 12.15], [-7.039, 8.817, 12.187], [-4.111, 2.307, 12.173], [-1.488, 3.05, 12.202], [-10.955, 6.99, 14.175], [-2.53, 1.885, 14.205], [3.73, 6.19, 14.18], [-3.626, 6.565, 14.218], [-6.312, 5.817, 14.226], [-4.426, 3.881, 14.232], [-1.691, 4.662, 14.226], [-9.021, 5.084, 14.223], [-0.894, 7.332, 14.233], [1.067, 5.459, 14.217], [-8.23, 7.774, 14.246], [-7.311, 10.477, 14.258], [-5.499, 8.492, 14.274], [-2.767, 9.304, 14.275], [0.15, 2.671, 14.275], [-10.139, 9.656, 14.302], [-4.06, 2.32, 16.338], [-0.51, 5.793, 16.335], [-1.373, 3.084, 16.343], [-5.958, 4.264, 16.351], [-2.439, 7.712, 16.339], [-3.242, 5.025, 16.336], [-4.331, 9.658, 16.331], [-5.152, 6.937, 16.35], [-10.569, 5.452, 16.346], [-7.047, 8.88, 16.351], [-7.874, 6.19, 16.344], [0.553, 1.141, 16.338], [-8.938, 10.816, 16.309], [-9.8, 8.093, 16.345], [2.209, 6.547, 16.337], [1.363, 3.875, 16.318], [-0.877, 7.342, 18.441], [-1.687, 4.656, 18.44], [-2.511, 1.953, 18.447], [-2.78, 9.27, 18.447], [-3.593, 6.578, 18.443], [-4.404, 3.886, 18.444], [-5.499, 8.506, 18.447], [-6.323, 5.812, 18.446], [-7.404, 10.435, 18.443], [-8.231, 7.74, 18.442], [-9.039, 5.051, 18.451], [3.756, 6.186, 18.449], [-10.136, 9.664, 18.436], [-10.962, 6.968, 18.449], [1.034, 5.421, 18.446], [0.206, 2.726, 18.437], [-4.057, 2.328, 20.549], [-0.518, 5.786, 20.557], [-1.34, 3.101, 20.554], [-5.959, 4.262, 20.543], [-2.42, 7.711, 20.555], [-3.237, 5.026, 20.551], [-4.332, 9.641, 20.547], [-5.148, 6.949, 20.542], [-10.605, 5.413, 20.552], [-7.058, 8.869, 20.551], [-7.868, 6.189, 20.549], [0.562, 1.183, 20.561], [-8.964, 10.787, 20.554], [-9.778, 8.105, 20.545], [2.202, 6.557, 20.56], [1.381, 3.862, 20.55], [-0.845, 7.342, 22.661], [-1.697, 4.649, 22.675], [-2.504, 1.967, 22.666], [-2.772, 9.285, 22.632], [-3.608, 6.569, 22.651], [-4.4, 3.889, 22.644], [-5.506, 8.5, 22.65], [-6.311, 5.829, 22.658], [-7.41, 10.417, 22.66], [-8.232, 7.735, 22.665], [-9.047, 5.051, 22.632], [3.753, 6.192, 22.662], [-10.14, 9.635, 22.652], [-10.941, 6.983, 22.654], [1.04, 5.412, 22.669], [0.203, 2.745, 22.671]]}, "structure_relaxed_in_r2scan": {"lattice_angstrom": [[4.358, 6.152, 0.0], [-13.075, 6.152, 0.0], [-2.63, 3.693, 43.162]], "species": ["Ru", "Ru", "Ru", "Ru", "Ru", "Ru", "Ru", "Ru", "Ru", "Ru", "Ru", "Ru", "Ru", "Ru", "Ru", "Ru", "Ru", "Ru", "Ru", "Ru", "Ru", "Ru", "Ru", "Ru", "Ru", "Ru", "Ru", "Ru", "Al", "Ru", "Ru", "Ru", "Al", "Al", "Al", "Al", "Al", "Sb", "Sb", "Sb", "Sb", "Sb", "Ga", "Sb", "Sb", "Ga", "Ga", "Sb", "Ga", "Al", "Sb", "Sb", "Al", "Al", "Sb", "Sb", "Al", "Sb", "Ga", "Ga", "Sb", "Sb", "Sb", "Ga", "Ga", "Sb", "Al", "Sb", "Al", "Sb", "Al", "Sb", "Al", "Ga", "Sb", "Ga", "Sb", "Ga", "Sb", "Ga", "Sb", "Sb", "Al", "Sb", "Al", "Sb", "Al", "Sb", "Al", "Ga", "Sb", "Ga", "Sb", "Ga", "Sb", "Ga", "Sb", "Sb", "Al", "Sb", "Al", "Sb", "Al", "Sb", "Al", "Ga", "Sb", "Ga", "Sb", "Ga", "Sb", "Ga", "Sb", "Al", "Sb", "Sb", "Sb", "Al", "Al", "Al", "Sb", "Sb", "Ga", "Ga", "Sb", "Ga", "Sb", "Sb", "Ga", "Al", "Ru", "Sb", "Sb", "Sb", "Ru", "Ru", "Ru", "Ru", "Ru", "Ru", "Ru", "Ru", "Ru", "Ru", "Ru", "Ru", "Ru", "Ru", "Ru", "Ru", "Ru", "Ru", "Ru", "Ru", "Ru", "Ru", "Ru", "Ru", "Ru", "Ru", "Ru", "Ru", "Ru", "Ru", "Ru", "Ru", "Ru", "Ru", "Ru", "Ru", "Ru", "Ru", "Ru", "Ru", "Ru", "Ru", "Ru", "Ru", "Ru", "Ru", "Ru", "Ru", "Ru", "Ru", "Ru", "Ru", "Ru", "Ru", "Ru", "Ru", "Ru", "Ru", "Ru", "Ru", "Ru", "Ru", "Ru", "Ru", "Ru", "Ru", "Ru", "Ru", "Ru", "Ru", "Ru", "Ru", "Ru", "Ru", "Ru", "Ru", "Ru", "Ru", "Ru", "Ru", "Ru", "Ru", "Ru", "Ru", "Ru", "Ru", "Ru", "Ru", "Ru", "Ru", "Ru", "Ru"], "cartesian_positions_angstrom": [[0.222, 4.032, -18.515], [1.036, 6.745, -18.516], [-6.34, 7.094, -18.444], [-5.518, 9.806, -18.452], [-0.884, 8.606, -18.465], [-1.693, 5.959, -18.489], [-2.554, 3.255, -18.471], [-3.599, 7.865, -18.455], [2.92, 4.792, -18.48], [-10.982, 8.21, -18.462], [-4.422, 5.189, -18.437], [-0.629, 1.327, -18.443], [-8.236, 9.02, -18.475], [-9.052, 6.308, -18.427], [-7.454, 11.719, -18.408], [-7.126, 4.409, -18.42], [-6.688, 8.667, -16.447], [-0.161, 5.574, -16.483], [-4.761, 6.784, -16.395], [1.733, 3.635, -16.455], [-0.929, 2.998, -16.423], [-2.128, 7.439, -16.407], [-10.225, 5.156, -16.358], [-9.338, 7.894, -16.41], [-3.944, 9.409, -16.39], [2.51, 6.354, -16.375], [-7.536, 5.952, -16.34], [-5.559, 3.972, -16.334], [-3.686, 2.096, -16.34], [-2.819, 4.874, -16.353], [-8.667, 10.521, -16.379], [-12.218, 7.098, -16.267], [-7.743, 7.747, -14.462], [-10.836, 8.119, -14.464], [-0.92, 1.538, -14.459], [-2.312, 8.948, -14.422], [-7.57, 11.502, -14.386], [-4.512, 5.22, -14.316], [-1.124, 4.604, -14.254], [2.601, 4.773, -14.266], [-8.75, 4.826, -14.184], [-6.618, 7.74, -11.98], [0.029, 6.11, -12.094], [-1.991, 1.368, -12.006], [-2.127, 7.76, -12.028], [-8.454, 12.058, -12.009], [-4.371, 6.307, -11.885], [-10.829, 7.706, -11.819], [-8.711, 6.137, -11.712], [-2.112, 3.04, -9.898], [-4.296, 4.612, -9.837], [0.018, 4.636, -9.846], [-6.578, 9.184, -9.735], [-6.472, 3.069, -9.795], [-8.661, 10.782, -9.713], [-8.711, 4.494, -9.69], [2.227, 3.162, -9.739], [-2.167, 1.56, -7.656], [-4.31, 6.123, -7.636], [0.029, 6.146, -7.64], [-6.508, 7.624, -7.6], [-2.14, 7.675, -7.626], [-10.872, 7.699, -7.617], [-8.712, 6.143, -7.604], [0.016, 0.042, -7.593], [-8.716, 4.62, -5.448], [-6.537, 9.228, -5.448], [-4.358, 4.62, -5.448], [-6.537, 3.076, -5.448], [-8.716, 10.772, -5.448], [2.179, 3.076, -5.448], [0.0, 4.62, -5.448], [-2.179, 3.076, -5.448], [-8.716, 6.152, -3.269], [-6.537, 7.684, -3.269], [-4.358, 6.152, -3.269], [-2.179, 7.684, -3.269], [4.358, 6.152, -3.269], [-10.896, 7.684, -3.269], [0.0, 6.152, -3.269], [-2.179, 1.532, -3.269], [-8.716, 4.62, -1.09], [-6.537, 9.228, -1.09], [-4.358, 4.62, -1.09], [-6.537, 3.076, -1.09], [-8.716, 10.772, -1.09], [2.179, 3.076, -1.09], [0.0, 4.62, -1.09], [-2.179, 3.076, -1.09], [-8.716, 6.152, 1.09], [-6.537, 7.684, 1.09], [-4.358, 6.152, 1.09], [-2.179, 7.684, 1.09], [4.358, 6.152, 1.09], [-10.896, 7.684, 1.09], [0.0, 6.152, 1.09], [-2.179, 1.532, 1.09], [-8.716, 4.62, 3.269], [-6.537, 9.228, 3.269], [-4.358, 4.62, 3.269], [-6.537, 3.076, 3.269], [-8.716, 10.772, 3.269], [2.179, 3.076, 3.269], [0.0, 4.62, 3.269], [-2.179, 3.076, 3.269], [-8.716, 6.152, 5.448], [-6.537, 7.684, 5.448], [-4.358, 6.152, 5.448], [-2.179, 7.684, 5.448], [4.358, 6.152, 5.448], [-10.896, 7.684, 5.448], [0.0, 6.152, 5.448], [-2.179, 1.532, 5.448], [-2.211, 3.234, 7.505], [-4.468, 4.642, 7.519], [-8.708, 4.479, 7.616], [0.094, 4.611, 7.59], [-10.855, 9.236, 7.585], [-6.592, 9.191, 7.669], [-2.137, 9.098, 7.698], [-8.738, 10.852, 7.721], [-10.931, 7.639, 9.724], [-0.419, 0.244, 9.807], [-9.04, 5.821, 9.871], [-6.784, 7.549, 9.906], [0.648, 5.752, 9.941], [-2.206, 6.181, 9.99], [-2.628, 2.312, 9.986], [-4.977, 5.37, 10.073], [-5.795, 2.728, 10.178], [2.264, 6.49, 11.707], [-4.299, 9.608, 12.014], [-8.749, 10.785, 11.999], [1.193, 3.767, 12.08], [0.638, 1.169, 12.032], [-10.407, 5.475, 12.072], [-0.626, 5.793, 12.13], [-5.876, 4.292, 12.135], [-5.22, 6.893, 12.149], [-7.84, 6.29, 12.142], [-9.799, 8.104, 12.134], [-3.244, 5.074, 12.17], [-2.408, 7.677, 12.18], [-7.044, 8.82, 12.19], [-4.118, 2.271, 12.179], [-1.46, 3.008, 12.206], [-10.954, 6.953, 14.177], [-2.519, 1.885, 14.218], [3.709, 6.171, 14.18], [-3.637, 6.563, 14.224], [-6.319, 5.791, 14.23], [-4.411, 3.869, 14.224], [-1.699, 4.623, 14.216], [-9.036, 5.06, 14.252], [-0.89, 7.313, 14.242], [1.084, 5.462, 14.224], [-8.241, 7.752, 14.229], [-7.311, 10.473, 14.26], [-5.511, 8.484, 14.28], [-2.762, 9.297, 14.282], [0.156, 2.662, 14.292], [-10.147, 9.638, 14.29], [-4.064, 2.306, 16.311], [-0.525, 5.763, 16.305], [-1.392, 3.075, 16.333], [-5.946, 4.265, 16.318], [-2.439, 7.694, 16.311], [-3.241, 5.026, 16.296], [-4.332, 9.642, 16.318], [-5.161, 6.92, 16.326], [-10.572, 5.445, 16.335], [-7.071, 8.862, 16.333], [-7.858, 6.196, 16.312], [0.558, 1.122, 16.321], [-8.942, 10.814, 16.292], [-9.792, 8.076, 16.312], [2.214, 6.536, 16.31], [1.375, 3.874, 16.31], [-0.89, 7.322, 18.403], [-1.708, 4.636, 18.407], [-2.526, 1.938, 18.422], [-2.787, 9.261, 18.414], [-3.61, 6.563, 18.408], [-4.412, 3.883, 18.415], [-5.517, 8.489, 18.412], [-6.339, 5.798, 18.433], [-7.41, 10.42, 18.403], [-8.239, 7.729, 18.421], [-9.041, 5.039, 18.41], [3.742, 6.17, 18.414], [-10.142, 9.645, 18.398], [-10.971, 6.954, 18.419], [1.023, 5.413, 18.404], [0.194, 2.71, 18.397], [-4.065, 2.315, 20.513], [-0.524, 5.766, 20.52], [-1.343, 3.086, 20.523], [-5.964, 4.253, 20.507], [-2.433, 7.699, 20.514], [-3.239, 5.022, 20.525], [-4.339, 9.639, 20.508], [-5.153, 6.938, 20.52], [-10.606, 5.401, 20.524], [-7.06, 8.873, 20.528], [-7.88, 6.179, 20.516], [0.557, 1.168, 20.528], [-8.971, 10.775, 20.513], [-9.79, 8.095, 20.52], [2.201, 6.544, 20.528], [1.378, 3.85, 20.512], [-0.868, 7.326, 22.613], [-1.709, 4.629, 22.632], [-2.503, 1.968, 22.624], [-2.782, 9.269, 22.591], [-3.611, 6.56, 22.617], [-4.405, 3.886, 22.599], [-5.51, 8.501, 22.614], [-6.334, 5.813, 22.609], [-7.425, 10.417, 22.632], [-8.229, 7.73, 22.623], [-9.054, 5.039, 22.597], [3.756, 6.175, 22.63], [-10.134, 9.642, 22.635], [-10.953, 6.96, 22.639], [1.022, 5.394, 22.634], [0.201, 2.736, 22.633]]}}], "notes_on_the_results": {"notes": ["the search could add or remove atoms at the chemical potentials given, as if from a reservoir, and the interface energy includes what that gained; had the two crystals been their only source, with pure elements left over or the alloy's proportions shifted, the same cells would give 1.02 J/m², or less if those elements reacted in turn"]}, "run_times": ["structure search with the learned potential PET-MAD, 3 runs (101 to 226 atoms): 382 to 1,243 s each on 16 vCPUs (AMD EPYC, Intel Xeon).", "r²SCAN relaxation in our DFT code (101 atoms): 350 s on 16 vCPUs (Intel Xeon).", "r²SCAN single point in our DFT code (101 atoms): 496 s on 16 vCPUs (AMD EPYC).", "r²SCAN relaxation in our DFT code (226 atoms): 637 s on 60 vCPUs (Intel Xeon).", "r²SCAN single point in our DFT code (226 atoms): 204 s on 60 vCPUs (AMD EPYC)."]}